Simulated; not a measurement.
{"formula": "Cs2MnI5", "space_group": "P4/mmm", "property": "Bader charges", "method": {"name": "r²SCAN+U+rVV10 (U = 1.7 eV on Mn), with Bader's analysis of the density", "program": "our DFT code", "known_error": "In our tests on over 100 crystals, our DFT code's and VASP's mean charges of an element differed by 0.01 e in the median, and by about 0.3 e at most, in perchlorates, where our DFT code's match a calculation with all the electrons."}, "notes": ["Sites are numbered by element in the order of the structure's list, and are given only where an element's atoms differ by 0.05 e or more.", "A Bader charge is not an oxidation state: in a salt it's usually smaller, and in an alloy it also counts how the atoms share the space.", "Our own script averages the atoms' charges, and gives any maximum of the density on a bond between two like atoms of a non-metal or metalloid to those atoms.", "Electrons between the atoms, as in an electride, count as an atom's unless the density has a maximum there.", "The values leave out spin–orbit coupling.", "The remaining notes are on the crystal's structure and ground state.", "r²SCAN+U+rVV10 can choose the wrong magnetic order, or give one to a crystal that really has none."], "caution": "The crystal's structure or ground state is in some doubt; see the notes after the results.", "structure": {"cell": {"a": 7.944, "c": 5.752}, "sites": [["Cs", "2e", 0, 0.5, 0.5], ["Mn", "1a", 0, 0, 0], ["I", "1b", 0, 0, 0.5], ["I", "4j", 0.2498, 0.2498, 0]], "relaxed_in": "r²SCAN+U+rVV10 (U = 1.7 eV on Mn)", "starting_structure": "a calculated one, made by putting other elements into a structure from the Materials Project or the Crystallography Open Database and relaxing it with the learned potential PET-OMat"}, "values": {"mean_charges_e": {"Cs": 0.84, "Mn": 1.21, "I": -0.58}, "charges_of_unlike_sites_e": {"I1": -0.63, "I2": -0.56}, "mean_basin_volumes_Å3": {"Cs": 39.9, "Mn": 12.7, "I": 48.8}}, "ground_state": {"method": "r²SCAN+U+rVV10", "program": "our DFT code", "energy_above_hull_meV_per_atom": 75, "magnetic_order": "ferromagnetic"}, "notes_on_the_results": {"notes": ["The basins leave out 7% of the cell, where the density is under 0.001 electrons per bohr³.", "The remaining notes are on the crystal's structure and ground state.", "The crystal comes out as a metal with its U, which suits insulators: a U favours moments, and an order of charges or orbitals that would open a gap can be missed."]}, "run_times": {"this_property": ["Our DFT code, r²SCAN+U+rVV10 single point with Bader charges (8 atoms, 400 k-points, spin-polarised): 70 s on 16 vCPUs (Intel Xeon)."]}}